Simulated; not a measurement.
{"formula": "Ag3CrO4Cl", "space_group": "P4/nmm", "property": "electric field gradients and quadrupole couplings", "method": {"name": "r²SCAN", "program": "dft", "known_error": "In our tests on 74 crystals, 83 quadrupole couplings of various elements lay typically 10% from the measured ones, and within 25% four times in five, though small ones can be far off."}, "notes": ["The gradients are for atoms at rest. Vzz is the tensor's principal value of largest size. A coupling is the size of eQVzz/h, for the isotope's tabulated quadrupole moment Q (Stone, IAEA, INDC(NDS)-0833, 2021). A site's number counts its element's sites in the structure's order.", "The remaining notes are on the crystal's structure and ground state.", "The gap in r²SCAN is typically 20 to 30% too narrow, by our tests."], "values": {"sites": {"Ag1": {"Vzz_1e21_V_per_m2": 0.22, "asymmetry": 0.0}, "Ag2": {"Vzz_1e21_V_per_m2": -2.4, "asymmetry": 0.06}, "Cr": {"Vzz_1e21_V_per_m2": -1.8, "asymmetry": 0.0, "isotope": "53Cr", "quadrupole_coupling_size_MHz": 6.51, "highest_NQR_line_MHz": 3.26}, "Cl": {"Vzz_1e21_V_per_m2": 0.36, "asymmetry": 0.0, "Vzz_axis": "along c (towards a neighbouring Ag)", "isotope": "35Cl", "quadrupole_coupling_size_MHz": 0.716, "highest_NQR_line_MHz": 0.358}, "O": {"Vzz_1e21_V_per_m2": 3.28, "asymmetry": 0.32, "isotope": "17O", "quadrupole_coupling_size_MHz": 2.03, "highest_NQR_line_MHz": 0.598}}}, "structure": {"origin_choice": 2, "cell": {"a": 7.356, "c": 5.266}, "sites": [["Ag", "2c", 0.25, 0.25, 0.383], ["Ag", "4d", 0, 0, 0], ["Cr", "2b", 0.75, 0.25, 0.5], ["Cl", "2c", 0.25, 0.25, 0.8615], ["O", "8i", 0.25, 0.5691, 0.3123]], "relaxed_in": "r²SCAN", "starting_structure": "a measured one from the Crystallography Open Database"}, "ground_state": {"method": "r²SCAN", "program": "dft", "energy_above_hull_meV_per_atom": 4, "magnetic_order": "none"}, "notes_on_the_results": {"notes": ["By Löwdin's projections, Cl's p orbital along the axis of Vzz holds 1.84 electrons, and the two across it 1.86 each on average. These counts move charge from anions to cations, so they compare only between sites with like neighbours, and to about 0.03 electron. In our tests an imbalance of under 0.2 electron followed the gradient poorly."]}, "run_times": {"this_property": ["r²SCAN single point with electric field gradients (18 atoms, 175 k-points): 13 s on 4 vCPUs (AMD EPYC).", "r²SCAN single point (18 atoms, 175 k-points): 22 s on 4 vCPUs (AMD EPYC).", "Together these used 2.3 vCPU-minutes."]}}